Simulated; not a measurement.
{"material": "amorphous SiO₂/largely crystalline HfO₂ with an oxide layer of 75% Zr and 25% Nb", "family": "dipole layers between amorphous silica and largely crystalline hafnia", "design": {"dopant": "Nb", "codopant": "Zr", "share": 75}, "added_cations_1e14_per_cm2": {"Nb": 1.81, "Zr": 5.44}, "method": "Learned potentials made this structure. NEP89 quenched the two films, and PET-MAD relaxed them, and then, with every mass set to 25 u, melted the middle of the stack at 5000 K, held it at 3200 K for 4.5 ps, cooled it to 1400 K in 9 ps and then to 100 K, and relaxed it. r²SCAN at 500 eV (PAW, Γ point, dipole correction) then relaxed it for up to 12 steps, towards 0.12 eV/Å. Atoms tagged 0 stayed where the potentials put them, and those tagged 2 moved as one body. The undoped stacks' and crystalline oxides' values were calculated beforehand in the DFT code, with the same PAW files. A threshold shift is the vacuum step of a blank, which is the same stack with a layer of HfO₂, less this stack's.", "check_against_measurements": "This method missed its check: for six elements, differences between mean shifts were 0.32 V off, where 0.25 was allowed and predicting no change gives 0.44. That supports a large change's direction, and not its size. The other quantities are unchecked. No measured shift was compared for Nb. No measured shift was compared for Zr.", "limits": "There is no silicon channel, gate metal or fixed charge, and the layer was put at the interface by hand. The potentials have no explicit long-range electrostatics. PET-MAD's energies favour large dipoles more than r²SCAN's do, so it probably exaggerates differences between layers. The slab's free faces can set its gap. The melt's height is fixed by an assumed volume for each oxide, which the added thickness mostly repeats.", "note": "This is one small glass. Its step scatters from glass to glass by 0.6 to 1.2 V, depending on the layer, so only the mean of many is a prediction. A state's shares are as the DFT code divides it among the atoms, and another division would give other shares.", "zero_of_the_shifts": "The blank only adds HfO₂ to HfO₂, which should shift nothing, yet its vacuum step lies 0.26 ± 0.05 V from that of the stack with no layer, for an unknown cause. So the zero of these shifts is unsure by about that much, and those from the blank were mostly more negative than the measured ones. This layer's mean shift is negative from the blank and positive from the stack with no layer, so the calculation doesn't show which way it moves a threshold.", "threshold_shift_of_all_cells_V": {"mean": -0.087, "standard_error": 0.065, "cells": 128, "mean_from_the_stack_with_no_layer": 0.178}, "r2SCAN": {"vacuum_step_hafnia_less_silica_eV": -1.844, "slab_gap_eV": 3.607, "highest_filled_state_shares": {"Si": 0.0, "O": 0.95, "Hf": 0.03, "Zr": 0.02, "Nb": 0.0}, "lowest_empty_state_shares": {"Si": 0.0, "O": 0.34, "Hf": 0.02, "Zr": 0.14, "Nb": 0.5}, "threshold_shift_V": 0.336, "largest_force_left_eV_per_angstrom": 0.091, "dopants": {"Nb": {"effective_coordination_number": 5.17, "oxygen_bond_angstrom": 1.975, "share_of_its_oxygens_on_Si": 0.0, "share_of_its_oxygens_on_Hf": 0.5}, "Zr": {"effective_coordination_number": 4.94, "oxygen_bond_angstrom": 2.076, "share_of_its_oxygens_on_Si": 0.22, "share_of_its_oxygens_on_Hf": 0.52}}, "Si_O_Si_bridges": 45, "oxygens_on_one_Si": 6, "O_O_bonds": 0}, "structure_from_the_learned_potentials": {"cell_angstrom": [10.5, 10.5, 30.0], "elements": "Si O O O O O O Si O Si O O Si O Si Si O O O O O O O Si O Si Si Si O Si O O Si O Si O O O Si Si O O O O O O Si Si O O O O O O Si Si O O O O O Si Si O O O O Si O Si O Si O Hf Hf O Hf Hf Hf O O Hf Hf O O Hf Hf O Hf O O O O O O O Hf O Hf Hf O O O Hf O O O O O O Hf O O Hf O O O Hf O O O Hf O O O Hf O Hf O O O O O O O Hf Hf O Hf Hf O O O O O Zr Zr Zr O O O O O Zr O Nb O Nb O O Zr Zr O O O O O O O", "tags": "0001010101010001011001101010100111000001011010011110001100101100101111101222212122212212112121222111122122112211111112222221122111212121122121111111111111111111111111111", "positions_angstrom": [[4.192, 7.309, 6.566], [10.113, 2.678, 7.242], [5.676, 0.878, 5.444], [5.753, 4.409, 14.666], [7.445, 2.252, 6.949], [3.873, 7.58, 12.808], [2.158, 2.069, 6.72], [8.781, 8.925, 12.18], [2.629, 6.923, 6.338], [3.261, 1.094, 12.46], [1.363, 6.406, 8.666], [2.472, 7.985, 10.56], [7.486, 5.762, 8.9], [6.693, 7.176, 8.787], [5.198, 10.013, 6.263], [8.224, 0.346, 10.088], [8.448, 8.192, 6.699], [7.762, 5.299, 10.42], [9.206, 5.81, 12.771], [10.499, 6.681, 6.299], [5.989, 3.708, 5.576], [4.341, 4.717, 12.444], [0.267, 6.672, 11.005], [3.377, 1.341, 7.516], [1.254, 6.389, 13.537], [1.363, 6.176, 7.038], [7.591, 0.001, 14.298], [5.959, 2.256, 6.326], [3.888, 0.718, 16.547], [1.162, 3.162, 7.402], [6.44, 9.789, 7.284], [6.636, 5.916, 12.713], [1.653, 6.632, 10.218], [9.139, 10.253, 11.304], [8.837, 1.728, 7.546], [5.156, 6.067, 6.206], [8.263, 9.516, 9.102], [6.666, 4.734, 7.946], [5.213, 7.354, 9.404], [3.948, 4.827, 10.856], [4.788, 8.552, 5.66], [6.561, 3.365, 12.188], [4.874, 5.893, 10.066], [4.737, 2.256, 7.426], [6.883, 0.939, 10.816], [1.644, 3.34, 8.957], [6.424, 5.077, 6.352], [6.398, 1.743, 12.152], [7.315, 1.32, 13.408], [4.823, 1.482, 12.314], [3.953, 3.384, 10.115], [8.926, 6.031, 8.217], [8.643, 1.626, 9.154], [3.774, 10.405, 6.932], [5.857, 4.541, 13.06], [7.934, 6.158, 11.795], [4.245, 7.67, 8.163], [7.83, 5.786, 5.851], [4.992, 8.486, 10.559], [1.404, 4.589, 6.715], [2.788, 1.519, 13.932], [0.013, 6.78, 12.604], [8.938, 6.659, 6.706], [8.978, 0.225, 6.934], [10.118, 8.334, 12.887], [2.813, 1.052, 9.013], [2.438, 5.366, 10.842], [2.632, 2.428, 9.911], [2.289, 1.899, 11.398], [3.656, 8.562, 11.521], [8.098, 7.708, 11.335], [8.029, 9.513, 7.492], [4.275, 6.779, 20.686], [9.529, 1.454, 24.13], [4.281, 9.288, 23.029], [0.782, 7.849, 24.553], [6.03, 1.452, 24.13], [0.803, 2.988, 19.1], [9.529, 6.704, 24.128], [4.228, 9.551, 20.858], [2.531, 8.171, 22.736], [7.779, 9.29, 23.032], [2.53, 6.7, 24.126], [4.28, 4.281, 20.806], [0.777, 5.408, 24.495], [0.78, 4.037, 23.027], [9.414, 5.579, 20.436], [7.775, 5.41, 24.502], [2.545, 0.496, 20.454], [1.379, 0.626, 16.25], [7.781, 2.603, 24.556], [6.28, 10.276, 15.206], [6.03, 2.923, 22.74], [4.306, 1.603, 20.689], [7.781, 7.852, 24.556], [4.279, 7.849, 24.554], [7.779, 4.04, 23.03], [0.756, 4.255, 20.815], [7.716, 8.329, 19.164], [6.035, 0.55, 20.489], [7.746, 9.588, 20.896], [2.53, 2.92, 22.735], [4.278, 2.6, 24.554], [4.293, 8.263, 19.225], [7.775, 0.161, 24.504], [9.518, 0.201, 22.545], [7.747, 4.337, 20.875], [5.966, 4.404, 18.699], [0.782, 2.599, 24.554], [2.526, 0.196, 22.544], [2.497, 5.765, 20.456], [7.798, 6.842, 20.644], [6.028, 9.672, 19.016], [4.253, 3.071, 19.11], [2.534, 7.16, 18.858], [2.486, 4.506, 18.858], [0.655, 5.878, 16.671], [0.781, 9.287, 23.028], [9.529, 8.175, 22.741], [6.025, 0.2, 22.544], [0.777, 0.158, 24.497], [4.28, 4.038, 23.027], [2.527, 5.446, 22.543], [3.917, 6.097, 16.268], [7.795, 3.927, 16.853], [6.03, 6.701, 24.129], [6.024, 5.449, 22.542], [6.071, 5.651, 20.401], [0.74, 1.574, 20.647], [4.336, 8.907, 17.245], [4.28, 0.158, 24.5], [7.905, 9.089, 17.252], [6.031, 8.174, 22.741], [5.796, 1.759, 18.641], [9.518, 5.45, 22.543], [7.785, 2.659, 18.453], [9.516, 0.492, 20.477], [9.53, 2.925, 22.741], [2.53, 1.451, 24.127], [0.796, 8.311, 19.199], [4.28, 5.407, 24.499], [9.551, 9.534, 19.105], [9.344, 6.908, 18.641], [7.411, 6.352, 16.472], [3.226, 10.011, 12.068], [5.928, 5.047, 16.559], [3.008, 6.72, 14.324], [2.664, 2.194, 15.802], [2.478, 9.681, 18.854], [0.67, 8.906, 17.207], [7.68, 1.127, 17.218], [6.004, 7.128, 18.883], [0.868, 9.53, 20.882], [9.406, 10.382, 17.002], [1.256, 3.242, 17.035], [2.479, 9.615, 16.7], [7.799, 1.613, 20.337], [2.323, 4.987, 16.825], [2.457, 4.358, 15.09], [2.548, 1.918, 18.949], [5.803, 0.014, 17.06], [9.13, 5.554, 17.096], [9.504, 4.276, 18.77], [4.022, 3.467, 17.022], [9.0, 0.11, 15.092], [9.744, 1.641, 18.553], [2.564, 8.437, 15.245], [0.665, 6.778, 20.56], [7.667, 9.25, 13.287]]}, "structure_after_r2SCAN": {"cell_angstrom": [10.5, 10.5, 30.0], "elements": "Si O O O O O O Si O Si O O Si O Si Si O O O O O O O Si O Si Si Si O Si O O Si O Si O O O Si Si O O O O O O Si Si O O O O O O Si Si O O O O O Si Si O O O O Si O Si O Si O Hf Hf O Hf Hf Hf O O Hf Hf O O Hf Hf O Hf O O O O O O O Hf O Hf Hf O O O Hf O O O O O O Hf O O Hf O O O Hf O O O Hf O O O Hf O Hf O O O O O O O Hf Hf O Hf Hf O O O O O Zr Zr Zr O O O O O Zr O Nb O Nb O O Zr Zr O O O O O O O", "tags": "0001010101010001011001101010100111000001011010011110001100101100101111101222212122212212112121222111122122112211111112222221122111212121122121111111111111111111111111111", "positions_angstrom": [[4.192, 7.309, 6.566], [10.113, 2.678, 7.242], [5.676, 0.878, 5.444], [5.548, 4.299, 14.618], [7.445, 2.252, 6.949], [3.8, 7.537, 12.806], [2.158, 2.069, 6.72], [8.66, 8.856, 12.152], [2.629, 6.923, 6.338], [3.163, 1.023, 12.402], [1.363, 6.406, 8.666], [2.456, 7.952, 10.533], [7.486, 5.762, 8.9], [6.693, 7.176, 8.787], [5.198, 10.013, 6.263], [8.201, 0.343, 10.085], [8.448, 8.192, 6.699], [7.711, 5.225, 10.401], [9.148, 5.711, 12.717], [10.499, 6.681, 6.299], [5.989, 3.708, 5.576], [4.246, 4.723, 12.426], [0.208, 6.708, 10.975], [3.377, 1.341, 7.516], [1.167, 6.269, 13.455], [1.363, 6.176, 7.038], [7.311, -0.147, 14.226], [5.959, 2.256, 6.326], [3.565, 0.422, 16.488], [1.162, 3.162, 7.402], [6.44, 9.789, 7.284], [6.582, 5.833, 12.721], [1.608, 6.622, 10.215], [9.062, 10.205, 11.326], [8.837, 1.728, 7.546], [5.156, 6.067, 6.206], [8.263, 9.516, 9.102], [6.666, 4.734, 7.946], [5.213, 7.354, 9.404], [3.889, 4.832, 10.825], [4.788, 8.552, 5.66], [6.456, 3.31, 12.166], [4.839, 5.892, 10.061], [4.737, 2.256, 7.426], [6.841, 0.93, 10.782], [1.644, 3.34, 8.957], [6.424, 5.077, 6.352], [6.284, 1.692, 12.109], [7.111, 1.233, 13.413], [4.71, 1.438, 12.234], [3.93, 3.378, 10.113], [8.926, 6.031, 8.217], [8.643, 1.626, 9.154], [3.774, 10.405, 6.932], [5.753, 4.481, 13.034], [7.863, 6.076, 11.776], [4.245, 7.67, 8.163], [7.83, 5.786, 5.851], [4.983, 8.466, 10.576], [1.404, 4.589, 6.715], [2.657, 1.349, 13.881], [-0.083, 6.727, 12.567], [8.938, 6.659, 6.706], [8.978, 0.225, 6.934], [9.96, 8.251, 12.93], [2.813, 1.052, 9.013], [2.372, 5.344, 10.837], [2.613, 2.42, 9.904], [2.218, 1.886, 11.37], [3.624, 8.513, 11.509], [8.035, 7.618, 11.292], [8.029, 9.513, 7.492], [3.897, 6.457, 20.582], [9.14, 1.111, 24.027], [3.893, 8.944, 22.926], [0.394, 7.506, 24.451], [5.641, 1.109, 24.028], [0.44, 2.669, 19.001], [9.14, 6.36, 24.026], [3.85, 9.218, 20.759], [2.142, 7.828, 22.634], [7.39, 8.947, 22.93], [2.142, 6.357, 24.023], [3.888, 3.95, 20.724], [0.388, 5.065, 24.393], [0.392, 3.694, 22.925], [9.039, 5.25, 20.34], [7.386, 5.067, 24.4], [2.171, 0.169, 20.358], [1.077, 0.35, 16.131], [7.392, 2.26, 24.454], [5.975, 10.073, 15.086], [5.642, 2.58, 22.638], [3.931, 1.27, 20.595], [7.393, 7.509, 24.454], [3.891, 7.506, 24.452], [7.39, 3.697, 22.928], [0.383, 3.926, 20.72], [7.333, 7.998, 19.047], [5.666, 0.22, 20.392], [7.364, 9.248, 20.798], [2.142, 2.577, 22.633], [3.889, 2.256, 24.452], [3.92, 7.94, 19.12], [7.387, -0.182, 24.402], [9.13, -0.142, 22.443], [7.367, 4.0, 20.77], [5.568, 4.088, 18.636], [0.394, 2.256, 24.451], [2.137, -0.147, 22.441], [2.115, 5.443, 20.357], [7.415, 6.508, 20.529], [5.66, 9.342, 18.928], [3.878, 2.746, 19.026], [2.156, 6.84, 18.757], [2.12, 4.194, 18.765], [0.296, 5.59, 16.585], [0.392, 8.944, 22.926], [9.14, 7.832, 22.638], [5.637, -0.143, 22.442], [0.388, -0.185, 24.395], [3.891, 3.695, 22.925], [2.138, 5.103, 22.441], [3.624, 5.815, 16.216], [7.418, 3.631, 16.808], [5.642, 6.358, 24.027], [5.636, 5.106, 22.44], [5.685, 5.328, 20.311], [0.368, 1.245, 20.553], [3.998, 8.615, 17.158], [3.892, -0.185, 24.398], [7.519, 8.783, 17.15], [5.642, 7.831, 22.639], [5.432, 1.445, 18.558], [9.129, 5.107, 22.441], [7.419, 2.337, 18.376], [9.152, 0.156, 20.382], [9.141, 2.582, 22.638], [2.142, 1.108, 24.025], [0.413, 7.981, 19.092], [3.891, 5.064, 24.396], [9.164, 9.192, 19.017], [8.989, 6.582, 18.548], [7.097, 6.08, 16.442], [3.139, 9.954, 12.013], [5.583, 4.824, 16.548], [2.92, 6.529, 14.227], [2.358, 1.924, 15.746], [2.113, 9.356, 18.755], [0.313, 8.641, 17.112], [7.322, 0.812, 17.153], [5.619, 6.783, 18.758], [0.488, 9.196, 20.776], [9.051, 10.066, 16.934], [0.906, 2.969, 16.948], [2.142, 9.343, 16.615], [7.438, 1.272, 20.248], [1.966, 4.712, 16.716], [2.116, 4.09, 15.006], [2.176, 1.59, 18.851], [5.471, -0.298, 16.953], [8.795, 5.226, 17.002], [9.152, 3.948, 18.685], [3.658, 3.183, 16.946], [8.705, -0.097, 15.049], [9.393, 1.307, 18.457], [2.296, 8.18, 15.17], [0.283, 6.455, 20.46], [7.449, 9.154, 13.163]]}, "run_times": ["melt and quench of 2 cells with the learned potential PET-MAD, 64 runs (169 atoms): 2,537 to 5,374 s each on 4 vCPUs (AMD EPYC, Intel Xeon).", "r²SCAN relaxation, 128 runs (169 atoms): 93 to 1,081 s each on 16 vCPUs (AMD EPYC, Intel Xeon).", "HSE06 single point, 4 runs (169 atoms): 486 to 819 s each on 16 vCPUs (AMD EPYC, Intel Xeon)."]}